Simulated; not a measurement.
{"reaction": "ZnMe(OiPr) → Zn(OiPr) + Me", "what": "Loss of Me from isopropoxo(methyl)zinc as a radical, in the gas", "ligands": {"Me": "methyl", "OiPr": "isopropoxo"}, "about": "Each species is calculated as one uncharged molecule in vacuum, in its lowest form found, whatever its form in a real solid, liquid or vapour. Molecules are chosen to fill series, and some have never been made.", "series": ["Loss of X from Zn(OiPr)X as a radical, in the gas", "Loss of Me from ZnMeZ as a radical, in the gas"], "method": {"program": "The DFT code, in Gaussian basis sets, with all electrons and scalar relativity (X2C).", "structures": "Shapes, conformers and spins were searched with the learned potential OrbMol-v2. The lowest few of each spin were then relaxed in PBE0-D3(BJ), which also gave the harmonic vibrations. That used x2c-TZVPPall on C and H, and the energies' basis on other atoms.", "energies": "Single points on those structures, each with a search for lower electronic states, in x2c-TZVPPall (quadruple zeta from K on) with added diffuse functions, and with no counterpoise correction. Open shells are unrestricted, and so is a singlet where that lowers it. Each species has the spin that is lowest in ωB97M-V, which is the main method. ωB97M(2) is a double hybrid.", "CCSD(T)": "On restricted Hartree–Fock orbitals, in x2c-TZVPPall, plus MP2's change on going to x2c-QZVPPall with added diffuse functions. Hf to Hg instead have cc-pwCVTZ-PP and cc-pwCVQZ-PP, with core potentials. The valence is correlated, with any shells just under it, and the rest is frozen. It isn't extrapolated to a complete basis.", "thermal_terms": "An ideal gas at 1 bar, of rigid rotors with PBE0-D3(BJ)'s unscaled harmonic vibrations. The entropy of modes under about 100 cm⁻¹ is damped by Grimme's formula. Only one conformer counts, so entropies and free energies of floppy molecules are rough. All the methods share these terms, and the spin–orbit shift.", "charges_and_bond_orders": "Intrinsic charges and spin populations come from the DFT code's own form of intrinsic atomic orbitals, and bond orders are Wiberg–Mayer indices in similar orbitals.", "spin_orbit_coupling": "Only degenerate radicals' first-order lowering is counted, from their PBE0 orbitals, or for a free atom from the DFT code's built-in PBE atom."}, "check_against_measurements": "Bonds like this one missed the check: ωB97M-V puts the first bonds of ZnEt2, CdMe2 and HgMe2 15 to 26% over their measured values, and CCSD(T) is high too. On 36 measured main-group bond enthalpies (nearly all to H, halogens or alkyls, and none of them to Ga or In), ωB97M-V is off by a mean of 10 kJ/mol (3.1%), and passes the marks that were set beforehand.", "check_of_the_search": "Of 139 random reactions that were searched again, with 2.5 times the effort and other random starts, 0 of 263 species and 2 of 32 saddles came out over 4 kJ/mol lower. The largest fall in a barrier was 41 kJ/mol (13%). The reaction enthalpies moved by a mean of 0.1 kJ/mol (0.04%). That leaves out 1 whose repeat hadn't ended.", "products_less_reactants": {"enthalpy_at_298_K_kJ_per_mol": {"ωB97M-V": 318.8, "PBE0-D3(BJ)": 305.1, "r²SCAN-D4": 293.6, "ωB97M(2)": 320.7, "CCSD(T)": 324.3}, "agreement": "The 5 values agree on its sign. They span 31 kJ/mol, or 10% of ωB97M-V's.", "its_parts_kJ_per_mol": {"ωB97M-V electronic energy": 332.3, "spin–orbit shift": 0.0, "PBE0-D3(BJ) zero-point energy": -17.0, "heating to 298 K": 3.5}, "PBE0-D3(BJ)_entropy_at_298_K_J_per_mol_K": 146, "ωB97M-V_Gibbs_energy_at_1_bar_kJ_per_mol": {"298 K": 275, "500 K": 244, "700 K": 213}, "D3(BJ)_dispersion's_part_of_PBE0's_value_kJ_per_mol": 4.2}, "the_broken_bond_in_PBE0-D3(BJ)": {"ligand": "Me", "distances_Å": {"Zn–C": 1.905}, "bond_order": 0.67, "relaxed_force_constant_N_per_m": 244, "ligand's_intrinsic_charge_e": -0.52, "ligand's_Bader_charge_e": -0.34, "electronic_energy_to_part_the_unrelaxed_fragments_kJ_per_mol": 355, "their_relaxation_afterwards_kJ_per_mol": {"the rest": -2, "the ligand": -34}}, "ceilings_on_the_rate": {"method": "A rough ceiling, as no path was searched: the equilibrium constant, times the rate at which the two products would rejoin if every collision of hard spheres 5 Å across did so, and at most kT/h. A barrier to rejoining, a change of spin or the need to line up makes the real rate lower, perhaps by powers of ten. It's the forward rate alone, in the high-pressure limit, so a small molecule at a reactor's pressure can be far slower, and a surface far faster. The rates aren't checked against measurements, and an error of 10 kJ/mol changes one 8-fold at 300 °C. The methods share their entropies, whose error can be tenfold too, and isn't in the spread.", "200 °C": {"log10_of_the_rate_per_s": {"ωB97M-V": -17.4, "PBE0-D3(BJ)": -15.9, "r²SCAN-D4": -14.6, "ωB97M(2)": -17.6, "CCSD(T)": -18.0}, "spread_across_methods_in_powers_of_ten": 3.4, "in_ωB97M-V": {"set_by": "the products' parting", "ΔH_kJ_per_mol": 319, "log10_of_the_prefactor_of_exp(−ΔH/RT)_per_s": 17.8}}, "300 °C": {"log10_of_the_rate_per_s": {"ωB97M-V": -11.2, "PBE0-D3(BJ)": -10.0, "r²SCAN-D4": -8.9, "ωB97M(2)": -11.4, "CCSD(T)": -11.7}, "spread_across_methods_in_powers_of_ten": 2.8, "in_ωB97M-V": {"set_by": "the products' parting", "ΔH_kJ_per_mol": 318, "log10_of_the_prefactor_of_exp(−ΔH/RT)_per_s": 17.8}}, "400 °C": {"log10_of_the_rate_per_s": {"ωB97M-V": -6.9, "PBE0-D3(BJ)": -5.8, "r²SCAN-D4": -4.9, "ωB97M(2)": -7.0, "CCSD(T)": -7.3}, "spread_across_methods_in_powers_of_ten": 2.4, "in_ωB97M-V": {"set_by": "the products' parting", "ΔH_kJ_per_mol": 317, "log10_of_the_prefactor_of_exp(−ΔH/RT)_per_s": 17.7}}}, "species": [{"species": "ZnMe(OiPr)", "name": "isopropoxo(methyl)zinc", "formula": "C4H10OZn", "spin": "singlet", "starts_relaxed": {"by the learned potential": 32, "by DFT, until clearly higher": 2}, "in_PBE0-D3(BJ)": {"bonds_to_the_centre": [{"ligand": "Me", "count": 1, "distances_Å": {"Zn–C": 1.905}, "bond_order": 0.67, "relaxed_force_constant_N_per_m": 244, "ligand's_intrinsic_charge_e": -0.52}, {"ligand": "OiPr", "count": 1, "distances_Å": {"Zn–O": 1.77}, "bond_order": 0.41, "relaxed_force_constant_N_per_m": 332, "ligand's_intrinsic_charge_e": -0.75}], "angles_degrees": {"C–Zn–O": [175]}, "centre's_charge_e": {"intrinsic": 1.27, "Bader": 0.98}, "dipole_moment_D": 1.24, "highest_filled_level_eV": -7.17, "orbital_gap_eV": 6.71, "zero_point_energy_kJ_per_mol": 349.6, "entropy_at_298_K_J_per_mol_K": 396, "strongest_harmonic_infrared_bands_[cm⁻¹,km/mol]": [[717, 60], [1015, 70], [1198, 143], [3023, 53], [3103, 88]], "atoms_Å": "Zn 0.000 0.000 0.000; C 0.802 -1.638 0.549; H 0.047 -2.326 0.934; H 1.538 -1.463 1.336; H 1.306 -2.121 -0.290; C 0.831 3.182 -0.580; C -0.372 2.518 -1.226; C -0.053 2.041 -2.633; O -0.873 1.478 -0.432; H 1.165 4.052 -1.150; H 1.669 2.477 -0.525; H 0.588 3.504 0.434; H -1.175 3.267 -1.297; H -0.923 1.554 -3.075; H 0.772 1.319 -2.609; H 0.249 2.869 -3.280"}}, {"species": "Zn(OiPr)", "name": "isopropoxozinc", "formula": "C3H7OZn", "spin": "doublet", "⟨S²⟩_in_ωB97M-V": 0.754, "starts_relaxed": {"by the learned potential": 24, "by DFT, until clearly higher": 2}, "in_PBE0-D3(BJ)": {"bonds_to_the_centre": [{"ligand": "OiPr", "count": 1, "distances_Å": {"Zn–O": 1.825}, "bond_order": 0.49, "relaxed_force_constant_N_per_m": 228, "ligand's_intrinsic_charge_e": -0.74}], "centre's_charge_e": {"intrinsic": 0.74, "Bader": 0.58}, "centre's_intrinsic_spin_population": 0.74, "dipole_moment_D": 1.23, "highest_filled_level_eV": -6.05, "orbital_gap_eV": 3.05, "zero_point_energy_kJ_per_mol": 254.3, "entropy_at_298_K_J_per_mol_K": 348, "strongest_harmonic_infrared_bands_[cm⁻¹,km/mol]": [[1001, 43], [1194, 81], [1339, 42], [3103, 77], [3132, 41]], "atoms_Å": "Zn 0.000 0.000 0.000; C -1.470 -2.807 -1.050; C -0.114 -2.365 -1.573; C 1.021 -3.063 -0.843; O 0.027 -0.971 -1.545; H -1.553 -2.578 0.019; H -1.617 -3.882 -1.173; H -2.269 -2.283 -1.575; H -0.054 -2.645 -2.636; H 0.967 -4.148 -0.959; H 1.985 -2.720 -1.222; H 0.974 -2.838 0.229"}}, {"species": "Me", "name": "methyl radical", "formula": "CH3", "smiles": "[CH3]", "spin": "doublet", "⟨S²⟩_in_ωB97M-V": 0.753}], "run_times": ["search over shapes, conformers and spins, with the learned potential OrbMol-v2, 3 runs (4 to 16 atoms): 14 to 84 s each on 4 vCPUs (AMD EPYC).", "PBE0-D3(BJ) relaxations and vibrations, in the DFT code (16 atoms): 144 s on 8 vCPUs (AMD EPYC).", "single points in four functionals, with PBE0's charges and bond orders, in the DFT code (16 atoms): 92 s on 8 vCPUs (AMD EPYC).", "PBE0-D3(BJ) relaxations and vibrations, in the DFT code, 2 runs (4 to 12 atoms): 14 to 147 s each on 4 vCPUs (AMD EPYC, Intel Xeon).", "single points in four functionals, with PBE0's charges and bond orders, in the DFT code, 2 runs (4 to 12 atoms): 15 to 75 s each on 4 vCPUs (AMD EPYC).", "CCSD(T) in a triple-zeta basis, and MP2 in a quadruple-zeta one, in the DFT code, 2 runs (12 to 16 atoms): 197 to 418 s each on 16 vCPUs (AMD EPYC, Intel Xeon).", "CCSD(T) in a triple-zeta basis, and MP2 in a quadruple-zeta one, in the DFT code (4 atoms): 4 s on 4 vCPUs (AMD EPYC).", "PBE0-D3(BJ) single points of the two unrelaxed fragments, in the DFT code (12 atoms): 7 s on 4 vCPUs (AMD EPYC)."]}